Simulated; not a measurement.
{"formula": "FeTaTe3", "space_group": "P2_1/m", "property": "magnetic ordering temperature, exchange couplings and magnons", "method": {"name": "r²SCAN linear response, with a classical Monte Carlo", "program": "The DFT code and UppASD 6.0.2"}, "notes": ["These values belong to the calculated collinear order, which may well not be the real one, and another order would have others.", "The spins are turned slightly, with all the electrons free to relax, and the energy is mapped on E = −Σ J e·e over pairs of unit vectors, so a positive J favours parallel spins.", "The model leaves out anisotropy, which can hold a collinear order against a small gain.", "The Curie–Weiss temperature is much rougher than an ordering temperature, and can have the wrong sign where couplings compete.", "A coupling's neighbours are the number of such pairs that an atom of its first site has, on average.", "The values leave out spin–orbit coupling.", "The remaining notes are on the crystal's structure and ground state.", "r²SCAN's large moments can open a gap in a chalcogenide or pnictide of Fe, Co or Ni that is really a metal, as FeSe is, though a real gap may also be over twice as wide.", "r²SCAN+rVV10 can choose the wrong magnetic order, or give one to a crystal that really has none."], "caution": "Some of these results are doubtful; see the notes after them.", "structure": {"cell": {"a": 7.623, "b": 3.691, "c": 10.413, "beta": 114.04}, "sites": [["Fe", "2e", 0.0339, 0.25, 0.402], ["Ta", "2e", 0.9609, 0.25, 0.8009], ["Te", "2e", 0.2287, 0.25, 0.6782], ["Te", "2e", 0.3237, 0.25, 0.3385], ["Te", "2e", 0.7864, 0.25, 0.0006]], "relaxed_in": "r²SCAN+rVV10", "starting_structure": "a calculated one from the Materials Project"}, "values": {"neel_temperature_K": null, "mean_field_temperature_K": null, "curie_weiss_temperature_K": -949, "model_keeps_the_order": false, "magnon_bandwidth_meV": null, "mean_spins_with_what_they_induce_μB": {"Fe": 2.77, "Ta": 0.28}, "chief_couplings": [{"pair": "Fe–Ta", "distance_Å": 2.82, "neighbours": 2, "spins": "opposed", "J_meV": -38.4}, {"pair": "Fe–Ta", "distance_Å": 4.41, "neighbours": 1, "spins": "parallel", "J_meV": 4.7}, {"pair": "Fe–Fe", "distance_Å": 2.95, "neighbours": 2, "spins": "opposed", "J_meV": -68.6}, {"pair": "Fe–Fe", "distance_Å": 3.69, "neighbours": 2, "spins": "parallel", "J_meV": -56.5}, {"pair": "Fe–Fe", "distance_Å": 6.0, "neighbours": 2, "spins": "opposed", "J_meV": 5.2}, {"pair": "Fe–Fe", "distance_Å": 8.47, "neighbours": 4, "spins": "parallel", "J_meV": -0.2}, {"pair": "Ta–Ta", "distance_Å": 3.69, "neighbours": 2, "spins": "parallel", "J_meV": 2.8}, {"pair": "Ta–Ta", "distance_Å": 6.79, "neighbours": 2, "spins": "opposed", "J_meV": -1.1}, {"pair": "Ta–Ta", "distance_Å": 6.79, "neighbours": 2, "spins": "opposed", "J_meV": -0.1}]}, "ground_state": {"method": "r²SCAN+rVV10", "program": "dft", "energy_above_hull_meV_per_atom": 0, "magnetic_order": "antiferromagnetic"}, "notes_on_the_results": {"notes": ["In this calculation it is an insulator, with a gap of 0.18 eV. That is judged on a k-mesh, between whose points so narrow a gap may close.", "All of one atom's couplings add up to: Fe +108, Ta +93.9 meV. In such a sum each counts as positive where it favours this order. The model fades them out between 7 and 14 Å, and each sum is of the faded ones, though the chief couplings are given whole. In the model, parallel spins lie 145 meV per spin above this order, with the structure held.", "Cooled in UppASD, the model ends in a spiral or canted state, 5.1 meV per spin below this order. That gain is 9.2% of the cooled state's energy. In that state the Fe–Ta pairs at 2.82 Å that are opposed in this order have a mean cosine of −0.69, and the Fe–Fe pairs at 3.69 Å that are parallel in this order have a mean cosine of −0.03.", "In a classical Monte Carlo (UppASD) the cooled state orders at 64 K, against 577 K in mean field. Since that state isn't the collinear order that was calculated, neither of its temperatures is given as a value. Couplings from small turns may not hold so far from the calculated order, so they suggest only that turning some spins would lower it. In one direction its order has next to no stiffness, since its layers or chains are hardly coupled or since couplings cancel, and a lone layer or chain of such spins never quite orders. So the Monte Carlo's figure is only an estimate: the temperature at which the order spreads across the finite sample that was simulated, or across one of its layers. Whether and where the real crystal orders would depend on its anisotropy and on quantum fluctuations, which are left out.", "The response is on a k-mesh of 120 points, with a smearing of 0.05 eV. The DFT code warned that this smearing is too wide for a gap on that mesh, so the couplings may be far from those at 0 K.", "With the same couplings, quantum spins that all had one S would have mean-field and Curie–Weiss temperatures (S + 1)/S times as large as these classical ones. But the model's moments differ in size, and if the real spins do too, no such factor holds.", "For Cr, Mn, Fe and Ni, r²SCAN's couplings are usually too strong (judging by Alaei et al., arXiv:2504.15764). Classical spins order too low, which partly hides that in the temperature."]}, "run_times": {"this_property": ["r²SCAN single point (10 atoms, 60 k-points, spin-polarised, light settings): 26 s on 4 vCPUs (AMD EPYC).", "r²SCAN single point with exchange couplings (10 atoms, 120 k-points, spin-polarised): 7.6 min on 16 vCPUs (Intel Xeon).", "UppASD, classical Heisenberg Monte Carlo temperature scan with the model's ground state (4 spins and 330 couplings per cell, supercells of some thousands of spins): 4.3 min on 2 vCPUs (AMD EPYC).", "Together these used 2.2 vCPU-hours."]}}